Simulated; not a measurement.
{"formula": "Rb2CeSc2Se6", "space_group": "C2/m", "property": "refractive index and optical absorption", "method": {"name": "r²SCAN+rVV10 by independent particles, moved to HSE06's gap, without excitons, local fields, phonons or spin–orbit coupling", "program": "dft", "known_error": "In our tests on 54 crystals with direct gaps over 1.2 eV, it missed the refractive index measured below the gap by 3% on average, while Abbe numbers were about a quarter too high, and absorption near the edge was often only half the measured."}, "notes": ["r²SCAN+rVV10 misplaces the f levels of Ce, so the transitions from or to them are unreliable.", "The onsets share the error of HSE06's gap. In our three tests on gaps that end in an empty f level, HSE06 without spin–orbit coupling lay 0 to 1.1 eV above the measured optical gap.", "The remaining notes are on the crystal's structure and ground state.", "r²SCAN leaves the 4f electron of trivalent Ce at the Fermi level, which can make an insulator a metal. A partly filled 4f shell has several states in r²SCAN, and a calculation can end in one that is up to 0.1 eV per atom above the lowest."], "caution": "Some of these results are doubtful; see the notes after them.", "structure": {"cell": {"a": 6.919, "b": 12.068, "c": 8.357, "beta": 105.78}, "sites": [["Rb", "4g", 0, 0.1641, 0], ["Ce", "2c", 0, 0, 0.5], ["Sc", "4h", 0, 0.333, 0.5], ["Se", "4i", 0.2856, 0, 0.311], ["Se", "8j", 0.2346, 0.1724, 0.6884]], "relaxed_in": "r²SCAN+rVV10", "starting_structure": "a calculated one from the Alexandria database"}, "values": {"refractive_index_at_long_wavelengths": 2.39, "electronic_permittivity": 5.69, "refractive_index_at_589_nm": 2.7, "refractive_index_at_589_nm_by_polarisation": {"perpendicular to the ab plane": 2.33, "along b": 2.87, "along a": 2.88}, "birefringence_at_long_wavelengths": 0.284, "birefringence_at_589_nm": 0.543, "abbe_number": null, "onset_of_direct_absorption_at_1_per_μm_eV": 2.34, "onset_above_band_gap_eV": 0.4, "onset_of_direct_absorption_at_10_per_μm_eV": 2.53, "direct_absorption_at_589_nm_per_μm": 0.12, "efficiency_of_an_ideal_solar_cell_0.5_μm_thick_by_direct_absorption_percent": 14.0}, "ground_state": {"method": "r²SCAN+rVV10", "program": "dft", "energy_above_hull_meV_per_atom": 21, "magnetic_order": "none"}, "notes_on_the_results": {"notes": ["Every transition is moved up by 0.97 eV, which makes the least direct gap 2.03 eV, as in HSE06. The band gap in HSE06 is 1.94 eV, and without phonons nothing is absorbed between the two.", "The transition across r²SCAN+rVV10's least direct gap, at Γ, is forbidden or nearly so: its Kane energy 2|p|²/m is under 0.01 eV. The first transition at that point whose mean Kane energy is 1 eV or more lies 1.79 eV higher.", "Direct absorption that is under 1 per μm, but can still matter in a thick piece, begins at the least direct gap of 2.03 eV.", "Some polarisation reaches 1 per μm at 2.31 eV, and at 2.57 eV all of them do, a spread of 0.26 eV. The first polarisation lies along a and the last perpendicular to the ab plane, 89° apart.", "Up to 9 eV, the mean ε₂, smoothed by 0.1 eV, has peaks of 3.9 at 2.8 eV, 8.2 at 4.0 eV, 7.2 at 6.0 eV and 5.5 at 8.1 eV.", "Light of 589 nm lies above the direct gap, so the index there is the real part of a complex one, which we haven't tested and which can change fast with the wavelength. The mean index rises by 0.5887 from 656 to 486 nm, for an Abbe number of 2.9, which doesn't count, since the crystal absorbs at or near those wavelengths.", "Sunlight (AM1.5G) offers 15.9 mA/cm² above the band gap of 1.94 eV, of which a film 500 nm thick on a mirror, with no reflection at its front, absorbs 9.3 by direct transitions. With only the radiative loss of a perfect absorber with that gap, a film's efficiency would be 14.0%.", "Spin–orbit coupling, which is left out, narrows the least direct gap by 0.20 eV, and may move the onsets by as much. The absorption at 589 nm could then be much stronger.", "The remaining notes are on the crystal's structure and ground state.", "At its size, the gap in r²SCAN+rVV10 is typically 20 to 40% too narrow, by our tests, and can be under half the real one.", "Its Ce comes out tetravalent, with no moment, which is doubtful in a compound without N, O, F or Cl: in our tests Ce was trivalent in all 30 such compounds that had a gap and a measured structure, though most of their formulas ask for that. So the real crystal, if it exists, may have moments on Ce, and then a narrower gap or none, whatever the method's usual error."]}, "run_times": {"this_property": ["HSE06 single point with band energies (11 atoms, 48 k-points, bands at 3 k-points): 3.3 min on 16 vCPUs (AMD EPYC).", "r²SCAN+rVV10 single point with independent-particle optics (11 atoms, 48 k-points, 155 bands, k·p interpolation between the k-points): 96 s on 4 vCPUs (Intel Xeon).", "r²SCAN+rVV10 single point with independent-particle optics (11 atoms, 48 k-points, 1 k-point for the optics, 40 empty bands): 55 s on 4 vCPUs (Intel Xeon).", "Together these used 63 vCPU-minutes."]}}